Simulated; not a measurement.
{"formula": "Sr2CuFeO3S", "space_group": "P4/nmm", "property": "band gap", "method": {"name": "HSE06, without phonons or spin–orbit coupling", "program": "dft", "known_error": "In our tests on 44 magnetic insulators of 3d metals, HSE06 missed the measured gap, mostly an edge of absorption, by 0.7 eV on average, and was usually too wide."}, "notes": ["Whether the gap is direct is judged in the zone of the magnetic cell, which is twice as large as the crystal's primitive cell and folds its bands.", "The remaining notes are on the crystal's structure and ground state.", "r²SCAN can choose the wrong magnetic order, or give one to a crystal that really has none."], "values": {"band_gap_eV": 2.45, "gap_type": "direct", "least_direct_gap_eV": 2.45}, "structure": {"origin_choice": 2, "cell": {"a": 3.883, "c": 15.687}, "sites": [["Sr", "2c", 0.25, 0.25, 0.1841], ["Sr", "2c", 0.25, 0.25, 0.4117], ["Cu", "2a", 0.75, 0.25, 0], ["Fe", "2c", 0.25, 0.25, 0.6898], ["O", "2c", 0.25, 0.25, 0.5688], ["O", "4f", 0.75, 0.25, 0.2883], ["S", "2c", 0.25, 0.25, 0.9102]], "relaxed_in": "r²SCAN", "starting_structure": "a calculated one from the Materials Project"}, "ground_state": {"method": "r²SCAN", "program": "dft", "energy_above_hull_meV_per_atom": 0, "band_gap_eV": 1.0, "magnetic_order": "antiferromagnetic"}, "run_times": {"this_property": ["HSE06 single point with band energies (32 atoms, 18 k-points, bands at 3 k-points, spin-polarised): 11 min on 16 vCPUs (Intel Xeon)."]}}